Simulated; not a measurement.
{"material": "amorphous In₇₁Hf₂₉ oxide", "family": "amorphous oxide semiconductors", "design": {"base": "In", "second": "Hf", "second_percent": 29, "third": null, "third_percent": 0, "fourth": null, "fourth_percent": 0}, "nominal_atomic_percent": {"Hf": 10.96, "In": 26.84, "O": 62.19}, "method": "One cell of this glass, which learned potentials quenched from the melt and DFT then relaxed. One cell's values scatter about the glass's. Springs kept the hot anions from pairing. So fast a quench leaves more disorder than a real glass has, and the composition may really crystallise or unmix. VASP then calculated the cells in r²SCAN+rVV10 at one k-point, without spin. A cell counts as relaxed if no force is over 0.15 eV/Å. A learned potential proposes how the ions follow a strain or a field, and directions in which it slides are pinned. That can leave one cell's modulus a fifth too high. The moduli are Voigt's averages, an upper bound. Neighbours are counted within 1.32 times the cation's usual distance to its three nearest anions, and their means are over the cations. The mean bond length averages each kind of bond's median. The formation energy is from the elements' crystals and molecules, whose runs had their own cutoff and k-meshes, with no correction. The electrons' responses are plain r²SCAN's. The spectrum is of independent electrons on a finer mesh, with the empty bands raised by HSE06's shift. Tauc's line is fitted where α is 30,000 to 200,000 per cm, and no gap is given where it ends well below the cells' lowest transitions. The index is at 633 nm, from ε∞ in a finite field, with that spectrum's dispersion.", "check_against_measurements": {"summary": "Against measurements on dense films and bulk glasses of oxides and oxynitrides, this method's mean error, and its root-mean-square error in a change, were: density 1% low and 5% (45 cases); Young's modulus 18% low and 21% (29 cases); index 1% high and 3% (34 cases); dielectric constant κ 3% low and 37% (76 cases); Tauc gap 13% low and 23% (31 cases, and 1 with no value). Over amorphous materials of all sorts, they were 1% high and 2% for 50 bond lengths, and 1% high and 13% for 53 coordination numbers. No formation energy or thermal conductivity was compared.", "properties": {"density": {"bar": "met", "least_change_taken_as_resolved": "12%"}, "Young's modulus": {"bar": "missed, with an error in a change of 21% (23% among films), against a bar of 11% and 64% for predicting no change", "least_change_taken_as_resolved": "26%"}, "refractive index": {"bar": "missed, with an error in a change of 4.1% among films, against a bar of 3.5% and 19% for predicting no change", "least_change_taken_as_resolved": "7%"}, "dielectric constant κ": {"bar": "missed, with an error in a change of 37% (45% among films), against a bar of 15% and 90% for predicting no change", "least_change_taken_as_resolved": "57%"}, "mean bond length": {"bar": "missed, with an error in a change of 2.7% among films, against a bar of 2% and 22% for predicting no change", "least_change_taken_as_resolved": "4%"}, "mean coordination number": {"bar": "missed, with an error in a change of 13% (15% among films), against a bar of 10% and 69% for predicting no change", "least_change_taken_as_resolved": "17%"}}}, "atoms_in_the_cell": {"Hf": 11, "In": 26, "O": 61}, "density_g_per_cm3": 7.253, "youngs_modulus_gpa": 97.776, "mean_coordination": 5.541, "mean_bond_length_angstrom": 2.119, "formation_energy_ev_per_atom": -2.393, "bulk_modulus_gpa": 99.208, "shear_modulus_gpa": 36.6, "failures": [], "structure_from_the_learned_potential": {"cubic_cell_side_angstrom": 11.081, "positions_angstrom": {"Hf": [[2.447, 10.822, 6.855], [3.188, 4.572, 4.808], [3.09, 1.375, 4.115], [7.14, 5.238, 0.142], [4.813, 2.485, 6.826], [2.627, 1.947, 10.013], [0.22, 1.714, 7.998], [0.174, 3.156, 5.164], [8.402, 7.743, 5.072], [9.211, 3.419, 2.412], [5.492, 7.312, 3.41]], "In": [[6.482, 8.187, 0.477], [6.942, 7.718, 8.492], [1.511, 3.744, 1.729], [7.959, 0.522, 7.885], [4.054, 5.047, 1.041], [5.487, 10.597, 9.08], [11.049, 6.194, 4.13], [0.532, 6.345, 10.085], [9.672, 0.156, 4.826], [5.987, 2.347, 10.142], [9.79, 5.376, 7.262], [9.835, 8.674, 1.852], [5.974, 10.396, 3.221], [3.547, 8.053, 8.903], [2.093, 7.636, 1.424], [9.591, 3.267, 10.188], [5.791, 2.493, 2.727], [2.477, 8.932, 4.255], [5.941, 5.657, 6.213], [11.035, 8.726, 7.011], [0.635, 0.209, 1.825], [3.998, 5.087, 8.756], [3.602, 10.457, 0.822], [7.993, 3.005, 5.28], [8.389, 0.256, 0.804], [0.636, 9.647, 10.129]], "O": [[1.291, 5.025, 5.158], [10.29, 10.375, 3.068], [6.524, 3.661, 6.568], [4.535, 8.985, 4.147], [8.026, 9.323, 1.184], [11.027, 8.036, 8.936], [7.119, 8.84, 3.981], [3.991, 6.926, 1.98], [9.448, 1.602, 8.756], [10.129, 5.128, 9.282], [11.078, 3.525, 7.15], [2.154, 9.763, 2.2], [0.633, 10.614, 8.127], [2.383, 6.342, 8.944], [4.412, 0.812, 2.659], [1.417, 7.419, 3.402], [1.852, 0.377, 11.07], [7.458, 3.612, 3.356], [3.968, 4.385, 6.731], [5.12, 6.749, 7.818], [10.972, 4.293, 2.987], [4.712, 2.843, 4.606], [9.388, 9.448, 5.912], [1.914, 8.859, 6.338], [4.394, 0.768, 10.458], [2.051, 10.919, 4.785], [8.027, 1.02, 5.852], [2.32, 1.494, 8.007], [2.983, 3.306, 0.29], [7.17, 0.567, 10.232], [7.913, 6.652, 6.982], [1.519, 1.84, 2.717], [5.822, 3.548, 0.941], [8.95, 4.707, 0.892], [1.702, 5.605, 0.662], [7.138, 9.727, 7.999], [6.001, 1.342, 8.029], [10.357, 6.971, 6.016], [4.032, 0.803, 6.0], [9.464, 7.316, 3.418], [5.141, 5.575, 10.442], [4.291, 3.031, 8.948], [6.553, 6.483, 1.739], [10.364, 10.497, 0.39], [5.24, 9.429, 1.529], [3.246, 4.201, 2.833], [7.658, 6.915, 10.253], [5.406, 8.627, 9.83], [3.762, 9.921, 8.044], [0.039, 1.204, 6.024], [9.778, 2.171, 4.001], [2.174, 2.75, 5.225], [0.655, 2.603, 9.849], [7.206, 0.861, 2.543], [9.492, 4.465, 5.372], [6.949, 6.386, 4.576], [4.409, 6.167, 4.704], [0.148, 7.871, 0.551], [2.595, 8.819, 10.66], [7.527, 3.736, 9.843], [9.518, 2.087, 0.951]]}}, "structure_relaxed_by_dft": {"cubic_cell_side_angstrom": 11.07, "positions_angstrom": {"Hf": [[2.436, 10.815, 6.841], [3.186, 4.572, 4.805], [3.085, 1.369, 4.103], [7.133, 5.241, 0.147], [4.799, 2.465, 6.826], [2.637, 1.942, 10.0], [0.222, 1.726, 7.985], [0.186, 3.152, 5.136], [8.388, 7.736, 5.078], [9.199, 3.409, 2.417], [5.47, 7.327, 3.399]], "In": [[6.485, 8.183, 0.472], [6.93, 7.705, 8.479], [1.505, 3.725, 1.714], [7.961, 0.508, 7.852], [4.057, 5.041, 1.045], [5.487, 10.587, 9.068], [11.028, 6.185, 4.111], [0.527, 6.34, 10.081], [9.657, 0.159, 4.812], [5.985, 2.346, 10.147], [9.797, 5.374, 7.25], [9.821, 8.651, 1.864], [5.98, 10.399, 3.235], [3.536, 8.044, 8.878], [2.076, 7.629, 1.423], [9.584, 3.262, 10.174], [5.79, 2.495, 2.727], [2.48, 8.925, 4.253], [5.928, 5.651, 6.205], [11.02, 8.721, 7.001], [0.632, 0.207, 1.824], [3.995, 5.075, 8.748], [3.618, 10.425, 0.823], [7.972, 3.016, 5.289], [8.394, 0.258, 0.797], [0.646, 9.649, 10.116]], "O": [[1.287, 5.024, 5.134], [10.276, 10.355, 3.063], [6.51, 3.662, 6.589], [4.537, 8.992, 4.176], [8.018, 9.318, 1.19], [11.033, 8.029, 8.925], [7.12, 8.849, 3.996], [3.957, 6.904, 2.012], [9.43, 1.623, 8.721], [10.126, 5.118, 9.27], [0.014, 3.538, 7.129], [2.159, 9.76, 2.199], [0.625, 10.618, 8.115], [2.379, 6.325, 8.947], [4.421, 0.805, 2.656], [1.361, 7.459, 3.39], [1.859, 0.375, 11.062], [7.445, 3.614, 3.362], [3.959, 4.371, 6.73], [5.103, 6.751, 7.806], [10.966, 4.274, 2.987], [4.713, 2.837, 4.611], [9.368, 9.451, 5.91], [1.92, 8.841, 6.342], [4.394, 0.76, 10.456], [2.024, 10.909, 4.775], [8.008, 1.024, 5.827], [2.328, 1.504, 7.991], [2.997, 3.304, 0.286], [7.171, 0.569, 10.219], [7.909, 6.639, 6.969], [1.518, 1.835, 2.724], [5.824, 3.558, 0.947], [8.937, 4.702, 0.903], [1.693, 5.595, 0.671], [7.139, 9.708, 7.987], [5.998, 1.328, 8.0], [10.347, 6.971, 6.002], [4.02, 0.789, 5.977], [9.429, 7.292, 3.413], [5.142, 5.577, 10.426], [4.293, 3.014, 8.942], [6.524, 6.47, 1.739], [10.353, 10.494, 0.377], [5.231, 9.367, 1.582], [3.246, 4.164, 2.834], [7.663, 6.912, 10.236], [5.396, 8.622, 9.823], [3.746, 9.928, 8.049], [0.05, 1.206, 6.011], [9.783, 2.155, 3.98], [2.186, 2.749, 5.223], [0.659, 2.599, 9.842], [7.214, 0.871, 2.529], [9.491, 4.454, 5.353], [6.929, 6.392, 4.566], [4.394, 6.173, 4.702], [0.137, 7.861, 0.552], [2.6, 8.799, 10.651], [7.521, 3.733, 9.843], [9.524, 2.085, 0.947]]}}, "run_times": ["melt and quench on the learned potential PET-MAD-S 1.6 (with VASP's single points, to correct its pressure), 6 runs (98 to 103 atoms): 3,184 to 5,538 s each on 16 vCPUs (AMD EPYC).", "r²SCAN+rVV10 relaxation in VASP, 6 runs (98 to 103 atoms): 478 to 3,226 s each on 16 vCPUs (AMD EPYC, Intel Xeon).", "r²SCAN response to a field in VASP, 4 runs (98 to 103 atoms): 1,006 to 2,596 s each on 16 vCPUs (AMD EPYC, Intel Xeon).", "r²SCAN+rVV10 force constants in VASP, 4 runs (98 to 103 atoms): 1,381 to 1,542 s each on 16 vCPUs (AMD EPYC, Intel Xeon).", "r²SCAN+rVV10 elastic constants in VASP, 6 runs (98 to 103 atoms): 1,500 to 5,077 s each on 16 vCPUs (AMD EPYC, Intel Xeon).", "HSE06 levels in VASP, 4 runs (98 to 103 atoms): 231 to 322 s each on 16 vCPUs (AMD EPYC, Intel Xeon).", "r²SCAN optical spectrum in VASP, 4 runs (98 to 103 atoms): 1,269 to 1,506 s each on 16 vCPUs (AMD EPYC, Intel Xeon)."]}